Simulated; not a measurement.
{"formula": "Sm2PdO4", "space_group": "Cmce", "property": "refractive index and optical absorption", "method": {"name": "r²SCAN by independent particles, moved to HSE06's gap, without excitons, local fields, phonons or spin–orbit coupling", "program": "our DFT code", "known_error": "We have no test with 4f electrons held in the core, and in our tests on 54 other crystals with direct gaps over 1.2 eV, it missed the refractive index measured below the gap by 3% on average."}, "notes": ["The onsets share the error of HSE06's gap. We have no test on such crystals, and in our tests on nine compounds of Pd, Pt or Ir without moments, none an oxide, fluoride or chloride, HSE06 missed the measured gap by 0.3 eV on average, either way.", "The remaining notes are on the crystal's structure and ground state.", "Sm is calculated as trivalent, with its 4f electrons held in the core, so their moment and levels are left out. Its PAW file is pslibrary's, regenerated with an added f projector that was set by agreement with VASP.", "Sm's empty 4f level may really lie below the conduction band, and narrow the gap."], "caution": "Some of these results are doubtful; see the notes after them.", "structure": {"cell": {"a": 12.335, "b": 5.628, "c": 5.625}, "sites": [["Sm", "8d", 0.344, 0, 0], ["Pd", "4a", 0, 0, 0], ["O", "8e", 0.25, 0.2404, 0.25], ["O", "8f", 0, 0.1886, 0.6886]], "relaxed_in": "r²SCAN", "starting_structure": "a calculated one from the Alexandria database"}, "values": {"refractive_index_at_long_wavelengths": 2.37, "electronic_permittivity": 5.61, "refractive_index_at_589_nm": 2.67, "refractive_index_at_589_nm_by_polarisation": {"along a": 2.1, "along b": 2.91, "along c": 2.91}, "birefringence_at_long_wavelengths": 0.465, "birefringence_at_589_nm": 0.816, "abbe_number": null, "onset_of_direct_absorption_at_1_per_μm_eV": 2.51, "onset_above_band_gap_eV": 0.84, "onset_of_direct_absorption_at_10_per_μm_eV": 2.55, "direct_absorption_at_589_nm_per_μm": 0.026, "efficiency_of_an_ideal_solar_cell_0.5_μm_thick_by_direct_absorption_percent": 8.1}, "ground_state": {"method": "r²SCAN", "program": "our DFT code", "energy_above_hull_meV_per_atom": 17, "magnetic_order_without_4f_moments": "none"}, "notes_on_the_results": {"notes": ["Every transition is moved up by 1.21 eV, which makes the least direct gap 1.77 eV, as in HSE06. The band gap in HSE06 is 1.68 eV, and without phonons nothing is absorbed between the two.", "The transition across r²SCAN's least direct gap, at Γ, is forbidden or nearly so: its Kane energy 2|p|²/m is under 0.01 eV. No transition at that point up to 3.0 eV higher has a mean Kane energy of 1 eV.", "Direct absorption that is under 1 per μm, but can still matter in a thick piece, begins at the least direct gap of 1.77 eV.", "Some polarisation reaches 1 per μm at 2.51 eV, and at 2.72 eV all of them do, a spread of 0.21 eV. By axis, it is first reached at 2.72 eV along a, 2.51 eV along b and 2.52 eV along c.", "Up to 9 eV, the mean ε₂, smoothed by 0.1 eV, has peaks of 6.4 at 2.7 eV, 2.3 at 4.1 eV, 2.3 at 5.1 eV and 4.6 at 6.2 eV.", "Light of 589 nm lies above the direct gap, so the index there is the real part of a complex one, which we haven't tested and which can change fast with the wavelength. The mean index rises by 1.5210 from 656 to 486 nm, for an Abbe number of 1.1, which doesn't count, since the crystal absorbs at or near those wavelengths.", "Sunlight (AM1.5G) offers 23.1 mA/cm² above the band gap of 1.68 eV, of which a film 500 nm thick on a mirror, with no reflection at its front, absorbs 6.5 by direct transitions. With only the radiative loss of a perfect absorber with that gap, a film's efficiency would be 8.1%. That is as uncertain as the absorption near the edge.", "The shift exceeds the gap that it corrects, so the strength of the absorption near the edge is uncertain. The 4f electrons of Sm are held in the core, so every transition from or to them is missing, and the real crystal can absorb light below these onsets.", "The remaining notes are on the crystal's structure and ground state.", "In r²SCAN, a gap as narrow as this crystal's is often half the real one, or less."]}, "run_times": {"this_property": ["Our DFT code, HSE06 single point with band energies (14 atoms, 90 k-points, bands at 3 k-points): 1.8 min on 16 vCPUs (AMD EPYC).", "Our DFT code, r²SCAN single point with independent-particle optics (14 atoms, 200 k-points, 100-point k-mesh for the optics, 137 bands, k·p interpolation between the k-points): 86 s on 4 vCPUs (Intel Xeon 6975P-C).", "Our DFT code, r²SCAN single point with independent-particle optics (14 atoms, 200 k-points, 1 k-point for the optics, 49 empty bands): 38 s on 4 vCPUs (Intel Xeon).", "Together these used 37 vCPU-minutes."]}}